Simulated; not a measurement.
{"formula": "K3Ce3US8", "space_group": "R-3m", "property": "magnetic ground state among collinear orders", "method": {"name": "r²SCAN+rVV10", "program": "dft", "known_error": "On compounds of Ce, Yb and the actinides in our tests, it told rightly whether a magnet has a net moment or is an antiferromagnet in 29 of 41, and gave moments to 30 of 43 that have no magnetic order. Its competing phases and elements may have used any of our builds. Put on one zero, their energies agreed within 0.13 meV per atom in nine of ten, but about one magnetic run in fifty ended in another state."}, "notes": ["The moments are spins alone, and a site's is that within a sphere whose radius is about 0.4 of its atom's shortest bond.", "A label such as S2 counts that element's sites, in the structure's order.", "The values with spin–orbit coupling rest on a further run, with no atom moved and the spins started along c. All the others leave it out. A small change in Ce's spin doesn't show that the coupling matters little.", "r²SCAN leaves the 4f electron of trivalent Ce at the Fermi level, which can make an insulator a metal. A partly filled 4f shell has several states in r²SCAN, and a calculation can end in one that is up to 0.1 eV per atom above the lowest.", "A partly filled 5f shell has several states in r²SCAN, and a calculation can end in one that is up to 0.1 eV per atom above the lowest, with another gap and another ranking of the magnetic orders.", "The moments on uranium are the spins alone, without the orbital moment, which opposes the spin and is usually as large or larger. The real moments on uranium, and their order, may be quite different, or they may vanish.", "r²SCAN puts the filled 5f levels of uranium too high and the empty ones too low, so the real gap may be much wider than r²SCAN's.", "The moment on Ce is the spin alone, without the orbital moment, which opposes the spin and is usually larger."], "caution": "Some of these results are doubtful; see the notes after them.", "structure": {"cell": {"a": 8.364, "c": 21.903}, "sites": [["K", "9d", 0.5, 0, 0.5], ["Ce", "9e", 0.5, 0, 0], ["U", "3a", 0, 0, 0], ["S", "6c", 0, 0, 0.2635], ["S", "18h", 0.1594, 0.8406, 0.0667]], "relaxed_in": "r²SCAN+rVV10", "starting_structure": "a calculated one from the Alexandria database"}, "values": {"magnetic_order": "ferromagnetic", "kind_of_order_is_decided_in_this_method": false, "net_moment_μB_per_formula_unit": 5.0, "magnetisation_T": 0.13, "site_moments_μB": {"Ce": 0.99, "U": 1.92, "S2": -0.04}, "with_spin_orbit": {"sizes_of_spin_moments_μB": {"Ce": 0.98, "U": 1.78}, "net_spin_moment_μB_per_formula_unit": 4.85}, "without_it_on_the_same_k_points": {"sizes_of_spin_moments_μB": {"Ce": 0.98, "U": 1.92}, "net_spin_moment_μB_per_formula_unit": 5.0}, "list_of_orders_from_another_structure_or_filling": [{"order": "parallel spins", "energy_meV_per_magnetic_atom": 0}, {"order": "spins opposed in 2/3 of the Ce–Ce pairs at 4.18 Å, none at 7.69 Å and 1/3 of the Ce–U pairs at 4.18 Å", "energy_meV_per_magnetic_atom": 1.9}, {"order": "spins opposed in none of the Ce–Ce pairs at 4.18 Å, all at 7.69 Å and none of the Ce–U pairs at 4.18 Å", "energy_meV_per_magnetic_atom": 7.7}, {"order": "Ce opposed to U (spins opposed in none of the Ce–Ce pairs at 4.18 Å, none at 7.69 Å and all of the Ce–U pairs at 4.18 Å)", "energy_meV_per_magnetic_atom": 50}]}, "ground_state": {"method": "r²SCAN+rVV10", "program": "dft", "energy_above_hull_meV_per_atom": 31}, "notes_on_the_results": {"notes": ["By their coarse meshes of k-points, the list's energies can be several meV off.", "The runs in the list of orders had another structure, spin state or filling of the orbitals than the ground state, so their energies don't measure the coupling of its spins.", "The magnetic order is undecided, since the lowest states are too close to rank with confidence. One of them has a net moment of 3.0 μB per formula unit, and the values are for another.", "This is the lowest state found from 16 collinear starts. The list's distances and energies, per Ce or U atom, are from rougher runs with fewer k-points, on one structure close to the final one. With the two compared states relaxed and with the full k-points, the best other state lies 0.7 meV per Ce or U atom higher. The list leaves out further states, from +17.7 up.", "Parallel spins gain 64 meV per Ce or U atom on leaving the crystal's symmetry, under which the electrons share a degenerate level's orbitals equally. That comes from filling some of those orbitals rather than others, together with the distortion, and mostly from the filling if the atoms hardly move.", "Spin–orbit coupling, which the search of orders leaves out, splits an f shell's levels by itself, so the real crystal may gain nothing by distorting."]}}